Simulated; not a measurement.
{"material": "amorphous Si₃₇Hf₃₄Al₂₉ oxide", "family": "amorphous high-κ oxides", "design": {"base": "Hf", "second": "Al", "second_percent": 29, "third": "Si", "third_percent": 37, "fourth": null, "fourth_percent": 0, "nitrogen": 0}, "nominal_atomic_percent": {"Al": 10.16, "Hf": 11.91, "O": 64.97, "Si": 12.96}, "method": "One cell of this glass, which learned potentials quenched from the melt and DFT then relaxed. One cell's values scatter about the glass's. Springs kept the hot anions from pairing. So fast a quench leaves more disorder than a real glass has, and the composition may really crystallise or unmix. VASP then calculated the cells in r²SCAN+rVV10 at one k-point, without spin. A cell counts as relaxed if no force is over 0.15 eV/Å. A learned potential proposes how the ions follow a strain or a field, and directions in which it slides are pinned. That can leave one cell's modulus a fifth too high. The moduli are Voigt's averages, an upper bound. Neighbours are counted within 1.32 times the cation's usual distance to its three nearest anions, and their means are over the cations. The mean bond length averages each kind of bond's median. The formation energy is from the elements' crystals and molecules, whose runs had their own cutoff and k-meshes, with no correction. The electrons' responses are plain r²SCAN's. The spectrum is of independent electrons on a finer mesh, with the empty bands raised by HSE06's shift. Tauc's line is fitted where α is 30,000 to 200,000 per cm, and no gap is given where it ends well below the cells' lowest transitions. The index is at 633 nm, from ε∞ in a finite field, with that spectrum's dispersion.", "check_against_measurements": {"summary": "Against measurements on dense films and bulk glasses of oxides and oxynitrides, this method's mean error, and its root-mean-square error in a change, were: density 1% low and 5% (45 cases); Young's modulus 18% low and 21% (29 cases); index 1% high and 3% (34 cases); dielectric constant κ 3% low and 37% (76 cases); Tauc gap 13% low and 23% (31 cases, and 1 with no value). Over amorphous materials of all sorts, they were 1% high and 2% for 50 bond lengths, and 1% high and 13% for 53 coordination numbers. No formation energy or thermal conductivity was compared.", "properties": {"density": {"bar": "met", "least_change_taken_as_resolved": "12%"}, "Young's modulus": {"bar": "missed, with an error in a change of 21% (23% among films), against a bar of 11% and 64% for predicting no change", "least_change_taken_as_resolved": "26%"}, "refractive index": {"bar": "missed, with an error in a change of 4.1% among films, against a bar of 3.5% and 19% for predicting no change", "least_change_taken_as_resolved": "7%"}, "dielectric constant κ": {"bar": "missed, with an error in a change of 37% (45% among films), against a bar of 15% and 90% for predicting no change", "least_change_taken_as_resolved": "57%"}, "Tauc gap": {"bar": "missed, with an error in a change of 23%, against a bar of 9% and 39% for predicting no change", "least_change_taken_as_resolved": "26%"}, "mean bond length": {"bar": "missed, with an error in a change of 2.7% among films, against a bar of 2% and 22% for predicting no change", "least_change_taken_as_resolved": "4%"}, "mean coordination number": {"bar": "missed, with an error in a change of 13% (15% among films), against a bar of 10% and 69% for predicting no change", "least_change_taken_as_resolved": "17%"}}}, "atoms_in_the_cell": {"Al": 10, "Hf": 12, "O": 65, "Si": 13}, "density_g_per_cm3": 4.942, "youngs_modulus_gpa": 95.887, "mean_coordination": 4.829, "mean_bond_length_angstrom": 1.888, "formation_energy_ev_per_atom": -3.26, "static_dielectric_constant": 9.305, "refractive_index": 1.735, "tauc_gap_ev": 6.153, "bulk_modulus_gpa": 71.884, "shear_modulus_gpa": 37.524, "electronic_dielectric_constant": 2.953, "hse06_gap_between_levels_at_gamma_ev": 5.734, "failures": [], "structure_from_the_learned_potential": {"cubic_cell_side_angstrom": 10.885, "positions_angstrom": {"Al": [[4.589, 6.814, 10.379], [10.463, 10.137, 6.423], [0.608, 3.001, 0.855], [3.893, 3.681, 0.596], [7.775, 6.637, 9.597], [9.955, 10.366, 3.289], [2.565, 6.476, 1.018], [4.985, 8.994, 1.228], [0.42, 1.941, 7.412], [6.643, 8.314, 6.972]], "Hf": [[2.952, 1.397, 5.967], [9.932, 2.884, 4.075], [10.086, 6.96, 7.476], [2.851, 1.763, 9.495], [5.195, 4.645, 8.273], [1.875, 9.05, 4.976], [8.293, 9.648, 9.241], [9.076, 5.202, 1.6], [8.918, 3.813, 9.431], [6.156, 2.03, 10.325], [6.352, 2.684, 5.477], [8.701, 0.835, 0.886]], "O": [[3.382, 3.652, 2.274], [7.098, 9.266, 5.614], [2.395, 1.239, 2.502], [2.543, 2.732, 4.631], [10.13, 8.107, 9.296], [7.082, 5.869, 4.367], [7.911, 8.186, 10.693], [5.982, 6.18, 9.411], [2.095, 3.102, 10.818], [2.215, 2.337, 7.63], [4.475, 5.744, 4.273], [4.413, 3.288, 9.543], [7.205, 0.126, 10.305], [3.466, 5.101, 7.372], [6.819, 1.403, 1.602], [2.194, 5.916, 2.588], [0.866, 0.354, 6.57], [0.533, 9.531, 0.282], [7.94, 7.818, 8.085], [7.464, 1.091, 5.693], [9.377, 10.339, 4.968], [9.682, 10.801, 10.11], [8.917, 10.386, 7.323], [5.866, 2.853, 3.611], [7.992, 5.414, 0.009], [5.782, 3.603, 0.916], [1.164, 6.989, 0.098], [8.216, 2.438, 10.708], [9.126, 6.267, 5.917], [0.864, 5.906, 7.559], [4.786, 1.944, 6.381], [2.628, 7.657, 6.74], [6.368, 9.697, 8.126], [0.131, 8.508, 6.338], [10.834, 1.354, 0.712], [3.117, 10.481, 5.237], [3.81, 9.662, 8.014], [4.803, 0.768, 9.186], [8.838, 7.136, 2.041], [1.591, 8.783, 8.96], [3.633, 7.196, 9.025], [3.667, 5.376, 0.096], [10.797, 2.524, 5.694], [5.114, 9.139, 10.325], [0.739, 3.188, 2.674], [6.503, 8.59, 1.947], [9.697, 5.003, 3.683], [4.213, 1.722, 0.552], [8.966, 5.649, 8.623], [0.619, 9.716, 3.635], [5.635, 7.053, 6.389], [8.877, 9.77, 1.916], [4.144, 10.297, 1.906], [10.114, 2.825, 8.339], [8.286, 3.686, 5.212], [3.026, 7.881, 3.978], [2.295, 0.297, 0.053], [6.865, 3.386, 8.787], [10.302, 4.175, 0.347], [5.894, 4.557, 6.284], [8.039, 3.641, 2.356], [3.997, 7.569, 1.012], [0.944, 0.906, 9.13], [9.502, 1.194, 2.949], [2.018, 5.723, 5.182]], "Si": [[2.265, 5.976, 6.763], [8.01, 8.386, 1.487], [2.948, 6.271, 3.945], [2.338, 2.775, 3.057], [2.921, 8.327, 8.211], [8.539, 5.28, 4.83], [6.586, 2.919, 2.175], [5.049, 10.059, 9.006], [0.494, 0.178, 10.53], [0.634, 8.26, 10.175], [5.722, 5.896, 5.275], [8.019, 10.517, 5.873], [3.294, 0.6, 1.339]]}}, "structure_relaxed_by_dft": {"cubic_cell_side_angstrom": 10.865, "positions_angstrom": {"Al": [[4.588, 6.83, 10.363], [10.457, 10.111, 6.375], [0.61, 3.016, 0.85], [3.896, 3.682, 0.593], [7.758, 6.634, 9.593], [9.949, 10.339, 3.268], [2.552, 6.46, 1.009], [4.973, 8.974, 1.246], [0.425, 1.914, 7.41], [6.616, 8.3, 6.956]], "Hf": [[2.943, 1.38, 5.956], [9.908, 2.872, 4.059], [10.066, 6.96, 7.465], [2.85, 1.778, 9.476], [5.182, 4.65, 8.268], [1.899, 9.025, 4.979], [8.281, 9.634, 9.216], [9.063, 5.192, 1.6], [8.899, 3.811, 9.407], [6.151, 2.027, 10.306], [6.343, 2.68, 5.491], [8.693, 0.849, 0.886]], "O": [[3.385, 3.648, 2.272], [7.082, 9.242, 5.598], [2.372, 1.248, 2.492], [2.541, 2.732, 4.631], [10.101, 8.124, 9.272], [7.057, 5.856, 4.349], [7.905, 8.176, 10.678], [5.976, 6.186, 9.4], [2.098, 3.112, 10.799], [2.211, 2.343, 7.612], [4.451, 5.71, 4.269], [4.41, 3.284, 9.533], [7.188, 0.133, 10.278], [3.456, 5.078, 7.349], [6.8, 1.392, 1.591], [2.163, 5.887, 2.572], [0.898, 0.332, 6.547], [0.536, 9.525, 0.288], [7.915, 7.802, 8.075], [7.462, 1.094, 5.714], [9.356, 10.316, 4.94], [9.665, 10.797, 10.088], [8.92, 10.345, 7.299], [5.857, 2.834, 3.623], [7.967, 5.404, 0.021], [5.776, 3.6, 0.922], [1.153, 6.979, 0.09], [8.198, 2.45, 10.694], [9.087, 6.256, 5.922], [0.855, 5.895, 7.559], [4.773, 1.945, 6.393], [2.627, 7.634, 6.717], [6.362, 9.685, 8.113], [0.141, 8.48, 6.318], [10.819, 1.373, 0.701], [3.163, 10.447, 5.229], [3.804, 9.643, 8.0], [4.791, 0.766, 9.18], [8.834, 7.123, 2.051], [1.588, 8.774, 8.936], [3.625, 7.169, 9.001], [3.67, 5.376, 0.088], [10.766, 2.474, 5.677], [5.102, 9.102, 10.312], [0.729, 3.194, 2.671], [6.491, 8.559, 1.951], [9.676, 5.0, 3.678], [4.201, 1.732, 0.552], [8.97, 5.658, 8.635], [0.631, 9.706, 3.65], [5.603, 7.042, 6.377], [8.866, 9.752, 1.902], [4.133, 10.286, 1.907], [10.081, 2.803, 8.311], [8.266, 3.678, 5.211], [3.025, 7.85, 3.957], [2.289, 0.306, 0.041], [6.851, 3.39, 8.754], [10.28, 4.174, 0.33], [5.891, 4.553, 6.285], [8.043, 3.608, 2.359], [3.97, 7.563, 1.022], [0.943, 0.908, 9.094], [9.488, 1.186, 2.933], [1.994, 5.702, 5.168]], "Si": [[2.251, 5.95, 6.749], [8.002, 8.369, 1.488], [2.928, 6.238, 3.929], [2.329, 2.783, 3.057], [2.916, 8.306, 8.19], [8.516, 5.273, 4.821], [6.574, 2.905, 2.182], [5.043, 10.04, 8.996], [0.492, 0.189, 10.503], [0.626, 8.258, 10.154], [5.7, 5.88, 5.266], [8.007, 10.491, 5.858], [3.283, 0.608, 1.337]]}}, "run_times": ["melt and quench on the learned potential PET-MAD-S 1.6 (with VASP's single points, to correct its pressure), 6 runs (100 atoms): 3,083 to 7,931 s each on 4 vCPUs (AMD EPYC, Intel Xeon).", "r²SCAN+rVV10 relaxation in VASP, 6 runs (100 atoms): 306 to 965 s each on 16 vCPUs (AMD EPYC, Intel Xeon).", "r²SCAN response to a field in VASP, 4 runs (100 atoms): 1,214 to 2,269 s each on 16 vCPUs (AMD EPYC).", "r²SCAN+rVV10 force constants in VASP, 4 runs (100 atoms): 539 to 1,454 s each on 16 vCPUs (AMD EPYC).", "r²SCAN+rVV10 elastic constants in VASP, 5 runs (100 atoms): 689 to 1,258 s each on 16 vCPUs (AMD EPYC, Intel Xeon).", "HSE06 levels in VASP, 4 runs (100 atoms): 107 to 260 s each on 16 vCPUs (AMD EPYC, Intel Xeon).", "r²SCAN optical spectrum in VASP, 4 runs (100 atoms): 483 to 681 s each on 16 vCPUs (AMD EPYC).", "r²SCAN+rVV10 elastic constants in VASP, with no result: 2,049 s on 16 vCPUs (AMD EPYC)."]}